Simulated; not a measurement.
{"formula": "La4CuAl", "space_group": "P2_1/m", "property": "electric field gradients and quadrupole couplings", "method": {"name": "r²SCAN", "program": "dft", "known_error": "In our tests on 74 crystals, 83 quadrupole couplings of various elements lay typically 10% from the measured ones, and within 25% four times in five, though small ones can be far off."}, "notes": ["The gradients are for atoms at rest. Vzz is the tensor's principal value of largest size. A coupling is the size of eQVzz/h, for the isotope's tabulated quadrupole moment Q (Stone, IAEA, INDC(NDS)-0833, 2021). A site's number counts its element's sites in the structure's order.", "At La1, La2, La3 and Al, a coarser mesh of k-points may change the gradient by up to a quarter, or by 0.04 × 10²¹ V/m² where it is small."], "caution": "Some of these results are doubtful; see the notes after them.", "values": {"sites": {"La1": {"Vzz_1e21_V_per_m2": 6.0, "asymmetry": 0.08, "isotope": "139La", "quadrupole_coupling_size_MHz": 29.9, "highest_NQR_line_MHz": 6.4}, "La2": {"Vzz_1e21_V_per_m2": 3.67, "asymmetry": 0.79, "isotope": "139La", "quadrupole_coupling_size_MHz": 18.3, "highest_NQR_line_MHz": 3.66}, "La3": {"Vzz_1e21_V_per_m2": -7.43, "asymmetry": 0.89, "isotope": "139La", "quadrupole_coupling_size_MHz": 37.0, "highest_NQR_line_MHz": 7.27}, "Cu": {"Vzz_1e21_V_per_m2": 8.01, "asymmetry": 0.34, "Vzz_axis": "at 14° to its shortest bond (to La)", "isotope": "63Cu", "quadrupole_coupling_size_MHz": 42.6, "highest_NQR_line_MHz": 21.7}, "Al": {"Vzz_1e21_V_per_m2": -0.69, "asymmetry": 0.49, "isotope": "27Al", "quadrupole_coupling_size_MHz": 2.45, "highest_NQR_line_MHz": 0.704}}}, "structure": {"cell": {"a": 5.417, "b": 7.354, "c": 8.973, "beta": 99.54}, "sites": [["La", "2e", 0.1599, 0.25, 0.0448], ["La", "2e", 0.7901, 0.25, 0.6216], ["La", "4f", 0.3314, 0.5218, 0.7229], ["Cu", "2e", 0.6432, 0.25, 0.9468], ["Al", "2e", 0.2239, 0.25, 0.4109]], "relaxed_in": "r²SCAN", "starting_structure": "a calculated one from the Alexandria database"}, "ground_state": {"method": "r²SCAN", "program": "dft", "energy_above_hull_meV_per_atom": 41, "magnetic_order": "none"}, "notes_on_the_results": {"notes": ["By Löwdin's projections, Cu's d orbitals hold 9.67 electrons, and dxy + dx²−y² − (dxz + dyz)/2 − dz² is +0.04, with z along the axis of Vzz. These counts move charge from anions to cations, so they compare only between sites with like neighbours, and to about 0.03 electron. A positive imbalance makes Vzz more positive, but uneven p orbitals, which aren't counted, often outweigh it.", "Where the asymmetry is near 1, Vzz's sign and axis say little."]}, "run_times": {"this_property": ["r²SCAN single point with electric field gradients, 2 runs (12 atoms): 10 s (270 k-points) and 34 s (588 k-points) on 16 vCPUs (AMD EPYC).", "r²SCAN single point (12 atoms, 270 k-points): 35 s on 16 vCPUs (AMD EPYC).", "Together these used 21 vCPU-minutes."]}}